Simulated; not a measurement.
{"series": "Ir(CH3C(O)CC(CH3)O)(C2H4)2*, on the clean faces of conductors", "what_changes": "the face", "about": "These values are gathered from the members' own records, and the series may have further members that aren't given here. A pair of members is compared in the methods that have both. The methods disagree on it if two put it in opposite orders, each by more than any stated margin, and it's otherwise too close to tell if one is within that margin. Signs are counted likewise. A percentage is null where the mean size is within the margin. Agreement between methods doesn't show that they're right.", "quantities": [{"quantity": "the energy of Ir(solid) + 9 CH4(g) + 2 H2O(g) → Ir(CH3C(O)CC(CH3)O)(C2H4)2* + 13 H2(g), in eV", "methods_and_checks": ["Plane-wave PAW DFT. rev-vdW-DF2 made the structures and vibrations, from starts that learned potentials proposed, and r²SCAN+rVV10, optB88-vdW and RPBE are single points on those structures. optB88-vdW is close kin to rev-vdW-DF2, so their agreement shows little, and RPBE has no dispersion, so it binds large fragments too weakly. A star marks what is adsorbed. Each fragment is alone in its cell on a clean face, where a film that grows is crowded and rough. Energies are electronic, with no zero-point energy unless they say so. Against 9 binding energies of H, O and small molecules on Ru, Rh and Ir, derived from measurements, the mean absolute error was 0.33 eV (29% of the mean size) in rev-vdW-DF2, 0.49 (43%) in r²SCAN+rVV10, 0.33 (29%) in optB88-vdW and 0.29 (25%) in RPBE. In rev-vdW-DF2, all of them were too strong. RPBE's error is mostly that of NH₃ and two alkanes, which it binds too weakly or not at all. In rev-vdW-DF2, 7 differences between them of over 0.2 eV (0.61 on average) were 25% off, and 100% had the right sign. So rev-vdW-DF2 missed our pass mark (0.2 eV and 25%, with differences under 50% off and 85% right in sign). Trends between faces are barely tested. No measured case had a halogen, a precursor or a large ligand, or was on Mo or a compound. In all 26 whole reactions that were checked against tabulated enthalpies (of metal halides, carbonyls and RuO₄), all four methods put the way from the gaseous precursor to the film too far uphill, by a mean 1.6 to 1.9 eV a molecule (47% to 57% of the mean size). Their spread doesn't show this error, and how it's shared among the steps is unknown."], "members": [{"member": "Ir(111)", "note": "In DFT 1 of its 5 starts didn't stay whole, and the lowest of those became Ir(C2H4)2* + CH3C(O)CC(CH3)O*, so this minimum may be a high and short-lived one, whose energy is no guide to how strongly the face binds it.", "rev-vdW-DF2": 7.92, "r²SCAN+rVV10": 8.49, "optB88-vdW": 7.71, "RPBE": 11.71}, {"member": "Ir(211)", "rev-vdW-DF2": 6.43, "r²SCAN+rVV10": 6.87, "optB88-vdW": 6.37, "RPBE": 10.44}], "agreement": {"margin": 0.05, "all methods but RPBE": {"on_each_member's_sign": {"agree": 2, "disagree": 0}, "on_each_pair's_order": {"agree": 1, "disagree": 0}}, "all methods": {"on_each_member's_sign": {"agree": 2, "disagree": 0}, "on_each_pair's_order": {"agree": 1, "disagree": 0}}, "r²SCAN+rVV10 against rev-vdW-DF2": {"on_each_member's_sign": {"agree": 2, "disagree": 0}, "on_each_pair's_order": {"agree": 1, "disagree": 0}, "mean_difference": 0.505, "mean_absolute_difference_as_percent_of_the_mean_size": 7.0, "mean_absolute_difference_in_changes_between_members_as_percent_of_their_mean_size": 8.7}, "optB88-vdW against rev-vdW-DF2": {"on_each_member's_sign": {"agree": 2, "disagree": 0}, "on_each_pair's_order": {"agree": 1, "disagree": 0}, "mean_difference": -0.135, "mean_absolute_difference_as_percent_of_the_mean_size": 1.9, "mean_absolute_difference_in_changes_between_members_as_percent_of_their_mean_size": 10.1}, "RPBE against rev-vdW-DF2": {"on_each_member's_sign": {"agree": 2, "disagree": 0}, "on_each_pair's_order": {"agree": 1, "disagree": 0}, "mean_difference": 3.9, "mean_absolute_difference_as_percent_of_the_mean_size": 54.4, "mean_absolute_difference_in_changes_between_members_as_percent_of_their_mean_size": 14.8}}}]}